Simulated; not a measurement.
{"material": "amorphous Si₇₅H₂₀C₅ at 2.280 g/cm³", "nominal_atomic_percent": {"C": 5.0, "H": 20.0, "Si": 75.0}, "how_its_cells_were_made": "Learned potentials (NEPs) cooled 6 melts of about 120 atoms (starting temperature 2000 to 2400 K) at 4.4 to 300 K/ps, at the stated density. Of several coolings of each, the amorphous one of lowest energy was annealed by the learned potential PET-MAD. The amorphous ones were 6 from NEP89. VASP, in r²SCAN+rVV10 without spin, then relaxed each glass's atoms at 0 K. Springs hindered gas molecules from forming while it was hot. The density is an input. So fast a quench leaves far more dangling bonds than a real film has, and the composition may really crystallise or unmix.", "caution": "Some of these results are doubtful; see the notes after them.", "remarks": ["Some of these results are doubtful; see the notes after them."], "cell": "Number 3 of 6. One cell's values scatter about the glass's.", "atoms_in_the_cell": {"C": 6, "H": 24, "Si": 90}, "structure": {"method": "A learned potential's quench, last relaxed in r²SCAN+rVV10 by our DFT code.", "cubic_cell_side_angstrom": 12.409, "positions_angstrom": {"C": [[7.38, 5.69, 2.6], [2.04, 6.42, 12.07], [0.32, 9.09, 12.02], [5.88, 8.1, 3.22], [1.3, 9.9, 0.09], [2.15, 3.59, 10.52]], "H": [[0.36, 8.77, 10.97], [12.39, 5.58, 9.79], [2.11, 4.37, 1.42], [1.87, 1.25, 11.77], [2.01, 2.64, 10.01], [1.23, 4.16, 10.47], [9.68, 7.81, 10.16], [2.53, 7.37, 12.28], [1.87, 0.39, 9.86], [4.81, 4.36, 9.0], [1.91, 5.42, 8.85], [1.67, 6.41, 11.05], [2.95, 4.15, 10.03], [2.74, 5.6, 12.21], [0.12, 4.58, 12.36], [2.42, 3.42, 11.55], [4.1, 2.77, 1.18], [1.19, 3.88, 7.4], [1.28, 0.6, 7.56], [2.65, 2.74, 7.72], [4.17, 1.14, 2.86], [5.25, 3.98, 11.37], [4.4, 2.48, 10.8], [1.2, 6.31, 0.34]], "Si": [[4.16, 0.17, 6.3], [4.47, 10.74, 7.61], [4.73, 8.79, 6.41], [10.49, 3.45, 2.09], [6.42, 6.51, 4.05], [12.0, 8.9, 2.93], [10.27, 2.75, 10.82], [4.4, 11.8, 10.91], [8.33, 9.79, 6.26], [4.7, 7.44, 10.11], [8.05, 3.56, 8.52], [10.8, 12.13, 2.32], [2.56, 11.82, 4.82], [10.52, 0.09, 6.98], [9.0, 3.86, 5.11], [9.51, 6.4, 10.64], [11.33, 12.09, 9.17], [7.75, 0.94, 0.58], [7.2, 4.32, 6.53], [5.5, 2.78, 6.17], [0.63, 6.75, 6.38], [11.54, 1.35, 5.34], [0.68, 4.42, 6.1], [11.03, 3.36, 6.28], [10.22, 9.14, 7.47], [8.34, 10.2, 3.98], [4.52, 7.38, 2.13], [0.56, 1.31, 0.06], [9.85, 10.36, 9.54], [0.61, 0.19, 2.06], [5.03, 3.35, 2.2], [1.13, 1.1, 4.16], [2.67, 8.5, 9.58], [8.04, 2.63, 11.51], [10.37, 3.43, 8.55], [5.94, 5.41, 1.4], [8.2, 12.01, 6.97], [2.12, 6.7, 8.16], [9.65, 9.79, 11.84], [5.74, 7.38, 12.2], [4.15, 6.6, 6.99], [2.73, 6.76, 3.5], [10.5, 7.03, 3.6], [11.61, 5.43, 2.33], [6.36, 11.48, 4.05], [11.06, 0.62, 11.27], [4.34, 5.7, 4.83], [6.6, 8.62, 9.48], [7.54, 6.54, 6.05], [7.37, 8.87, 2.36], [7.18, 1.65, 9.61], [10.64, 10.49, 3.91], [8.06, 1.7, 4.37], [9.73, 6.19, 5.57], [5.39, 5.73, 8.78], [2.86, 9.95, 11.48], [8.69, 6.98, 2.08], [11.49, 10.55, 6.12], [11.76, 3.32, 0.09], [4.84, 12.28, 2.43], [8.36, 4.12, 2.79], [4.35, 9.13, 0.67], [3.39, 10.56, 2.97], [7.49, 5.41, 9.87], [1.18, 8.16, 4.6], [4.8, 1.46, 9.81], [11.04, 5.54, 9.18], [5.79, 12.18, 0.33], [6.47, 10.0, 0.53], [7.92, 11.85, 9.24], [10.97, 6.94, 7.35], [5.87, 10.78, 9.44], [10.31, 6.42, 0.49], [6.6, 4.44, 11.78], [9.6, 11.94, 0.35], [3.93, 2.0, 7.71], [4.13, 3.44, 4.39], [1.48, 4.96, 2.64], [5.04, 9.43, 4.22], [7.69, 8.6, 11.52], [11.27, 8.55, 0.62], [10.2, 1.57, 3.47], [1.8, 3.35, 4.33], [6.84, 8.38, 7.2], [1.18, 12.1, 8.75], [7.07, 2.23, 2.39], [1.38, 10.12, 5.92], [1.31, 10.38, 1.91], [6.48, 0.64, 5.79], [2.3, 10.2, 8.07]]}}, "density": {"method": "It's an input.", "g_per_cm3": 2.28}, "pressure": {"method": "The static pressure at that density, in r²SCAN+rVV10 by our DFT code.", "known_error": "It was within 1.5 GPa of VASP's in 19 films. It depends on the quench, and isn't a prediction of a deposited film's stress.", "gpa": 4.4}, "thermal_conductivity": {"method": "Calculated by the harmonic theory of Allen and Feldman, in r²SCAN+rVV10 without spin, by our plane-wave PAW DFT code. That relaxed the cell's atoms again at its volume, to 0.003 eV/Å, and found its force constants by perturbation theory, at 500 eV and the k-point (¼, ¼, ¼). They were interpolated to 4×4×4 wavevectors. The long-ranged forces of the Born charges are left out in this cell, where the filled and empty levels at that k-point, which may be a defect's, lie within 0.5 eV, and the levels there are smeared by 0.05 eV. A mode's diffusivity sums its couplings to the others by the heat flux, and we gave that sum's delta function a Gaussian's standard deviation of 1.1 meV, which is four spacings of the lower half of the modes. The modes have Bose–Einstein statistics, and the structure is frozen at every temperature. Anharmonicity, the long free paths of sound waves, any electrons' heat and a film's interfaces are left out.", "known_error": "It failed its check, and can read far too low. For 17 films of silicon nitride, silicon and carbon at room temperature, it gave a median 0.7 of the measured value, and 0.4 to 1.0 for eight in ten. It told them apart no better than one constant does. Hydrogenated silicon came out at a third of the measured value, and a bulk diamond-like carbon at under a tenth. Three carbon films read 0.8 to 1.5 at room temperature, and 0.4 to 0.9 at 100 K.", "at_300_k_w_per_m_k": 0.623, "along_x_y_and_z_at_300_k_w_per_m_k": [0.6, 0.584, 0.685], "by_temperature_w_per_m_k": {"100 K": 0.37, "150 K": 0.485, "200 K": 0.554, "250 K": 0.596, "300 K": 0.623, "400 K": 0.653, "500 K": 0.669, "600 K": 0.678}}, "notes_on_the_results": {"caution": ["Some or all of this glass's cells have partly unmixed, into domains about as wide as a cell. So the values can depend on the cell's size, and needn't be a uniform glass's."], "remarks": ["The cells together hold free molecules, which a real film might lose: 5 CH4."]}, "run_times": ["r²SCAN+rVV10 relaxation, perturbation theory and Allen–Feldman sums in our DFT code (120 atoms): 1,730 s on 16 vCPUs (AMD EPYC)."]}